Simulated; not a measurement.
{"formula": "MgAl2GeO6", "space_group": "C2/c", "property": "band gap", "method": {"name": "HSE06, without phonons or spin–orbit coupling, but for the values that name the coupling", "program": "dft", "known_error": "In our tests on crystals other than halides to which it gave 4 to 6 eV, HSE06 missed 14 measured band gaps by 0.4 eV on average, nearly always too narrow, and 28 edges of absorption by as much, either way."}, "values": {"band_gap_eV": 4.66, "gap_type": "direct", "valence_top_at": "Γ", "conduction_bottom_at": "Γ", "least_direct_gap_eV": 4.66, "band_gap_with_spin_orbit_eV": 4.66}, "structure": {"cell": {"a": 8.76, "b": 10.169, "c": 5.536, "beta": 115.11}, "sites": [["Mg", "4e", 0, 0.1004, 0.25], ["Al", "8f", 0.1333, 0.4214, 0.1778], ["Ge", "4e", 0, 0.8134, 0.25], ["O", "8f", 0.1064, 0.2509, 0.0707], ["O", "8f", 0.1165, 0.4382, 0.4812], ["O", "8f", 0.1288, 0.0755, 0.6719]], "relaxed_in": "r²SCAN", "starting_structure": "a calculated one from the Alexandria database"}, "ground_state": {"method": "r²SCAN", "program": "dft", "energy_above_hull_meV_per_atom": 116, "band_gap_eV": 3.55, "magnetic_order": "none"}, "notes_on_the_results": {"notes": ["Spin–orbit coupling doesn't change the gap in r²SCAN on this structure, and so is taken not to change HSE06's."]}, "run_times": {"this_property": ["HSE06 single point with band energies (20 atoms, 24 k-points, bands at 3 k-points): 17 s on 16 vCPUs (AMD EPYC).", "r²SCAN+SOC single point with band energies (20 atoms, 36 k-points, with a search for the band edges over many further k-points): 12 s on 16 vCPUs (AMD EPYC).", "Together these used 7.7 vCPU-minutes.", "Of these, the runs added for a study of the band edges with spin–orbit coupling (methods run: r²SCAN+SOC) used 3.2 vCPU-minutes.", "A calculation may also rest on runs that weren't added for it."]}}